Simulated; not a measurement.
{"formula": "ScRhIrIn", "space_group": "F-43m", "property": "orbital make-up of the electronic states", "method": {"name": "r²SCAN, with Löwdin's projections of the states", "program": "our DFT code", "known_error": "In our tests on 61 crystals, our DFT code and VASP agreed within 0.05 eV on a centre and 1 point on a share nine times in ten, but another choice of orbitals often changes a share by 10 to 60% of itself, and typically moves a centre by 0.1 eV, or by 0.3 for an early metal's d and 0.7 for a metal's p."}, "notes": ["Our DFT code projects the states on free atoms' orbitals, made orthogonal by Löwdin's method, and our own script averages over energy, so counts and shares are approximate.", "A shell's centre is the mean energy of the middle 80% of its filled states, over all its element's atoms, and its marks are the means around their 10% and 90% points. Its count includes its share of the bonds, so a formally empty shell has one too.", "Energies are from the Fermi level, and states are counted down to −12 eV, or −17 for Sc 3d, In 5s and In 5p. A shell may have gaps between its marks, so its centre is a mean and needn't be a level. Weight in a distant band can pull a mark far out, and the centre too.", "Densities of states are of both spins, and are converged to about 5%, except beside narrow peaks and in dips. Those at the Fermi level are averaged over about 0.1 eV, so beside a steep edge they take in its tail.", "The rest of the states lies in shells that aren't named, such as most elements' outer s, or in no orbital, as between the atoms. Most metals' empty p shells aren't projected on, so their neighbours' counts and shares take in part of that weight.", "The d shell of Sc is wide enough to take in part of the neighbours' states, so its weight in the filled states and at the Fermi level can be too high.", "These states are calculated without spin–orbit coupling, which would split In 5p and Ir 5d."], "values": {"filled_shells": {"Sc 3d": {"electrons_per_atom": 1.8, "centre_eV": -2.9, "lower_mark_eV": -5.6, "upper_mark_eV": -0.9}, "Rh 4d": {"electrons_per_atom": 8.4, "centre_eV": -2.76, "lower_mark_eV": -4.4, "upper_mark_eV": -1.6}, "Ir 5d": {"electrons_per_atom": 8.1, "centre_eV": -2.89, "lower_mark_eV": -4.5, "upper_mark_eV": -1.6}, "In 5s": {"electrons_per_atom": 1.1, "centre_eV": -6.92, "lower_mark_eV": -8.5, "upper_mark_eV": -2.2}, "In 5p": {"electrons_per_atom": 2.3, "centre_eV": -3.82, "lower_mark_eV": -5.9, "upper_mark_eV": -1.1}}, "states_at_the_fermi_level_per_eV_per_atom": 0.21, "mean_states_per_eV_per_atom_in_ranges_from_the_fermi_level": {"−1.5 to 0 eV": 0.39, "−0.3 to 0 eV": 0.1, "0 to 0.3 eV": 0.49, "0 to 1.5 eV": 0.53}, "shares_at_the_fermi_level_percent": {"Rh 4d": 38, "Ir 5d": 21, "Sc 3d": 16, "In 5p": 15, "In 5s": 1, "the rest": 10}, "states_at_the_fermi_level_per_eV_per_atom_of_its_element": {"Sc 3d": 0.13, "Rh 4d": 0.31, "Ir 5d": 0.17, "In 5s": 0.006, "In 5p": 0.12}}, "structure": {"cell": {"a": 6.407}, "sites": [["Sc", "4a", 0, 0, 0], ["Rh", "4c", 0.25, 0.25, 0.25], ["Ir", "4d", 0.75, 0.75, 0.75], ["In", "4b", 0.5, 0.5, 0.5]], "relaxed_in": "r²SCAN", "starting_structure": "a calculated one from the Open Quantum Materials Database"}, "ground_state": {"method": "r²SCAN", "program": "our DFT code", "energy_above_hull_meV_per_atom": 0, "magnetic_order": "none"}, "notes_on_the_results": {"notes": ["Within 1.5 eV of the Fermi level the density of states, per eV and atom and averaged over about 0.1 eV, is highest (1.12) at the lower end of that range. Within 1.5 eV of the Fermi level it is lowest (0.089) at −0.25 eV."]}, "run_times": {"this_property": ["Our DFT code, r²SCAN single point with density of states (4 atoms, 10×10×10 k-mesh, 18×18×18 k-mesh for the density of states): 23 s on 4 vCPUs (AMD EPYC)."]}}